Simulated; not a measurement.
{"formula": "C30H22Co2N4O10", "space_group": "P-1", "property": "effective masses", "method": {"name": "r²SCAN+rVV10 without spin–orbit coupling or phonons, as the bare bands' conductivity masses, averaged over each edge's carriers at 300 K", "program": "The DFT code and BoltzTraP2 26.3.1"}, "notes": ["A carrier's mass is the harmonic mean over directions.", "The distance to the next band is the least at one k-point, among the states within 0.1 eV of the edge.", "The moments are held in their order, which a real crystal may have lost at 300 K. Another order, even of nearly the same energy, can halve or double a heavy mass.", "Values are capped at 50 mₑ. A heavier mass is only rough, and the interpolation's noise can make it far too light.", "Coordinates of k are in the reciprocal axes of the conventional cell.", "The remaining notes are on the crystal's structure and ground state.", "Without a U, the gap in r²SCAN+rVV10 of a compound with moments on an open d shell can be several times too narrow.", "r²SCAN+rVV10 can choose the wrong magnetic order, or give one to a crystal that really has none."], "caution": "Some of these results are doubtful; see the notes after them.", "structure": {"cell": {"a": 7.38, "b": 8.815, "c": 10.623, "alpha": 79.4, "beta": 74.11, "gamma": 76.17}, "sites": [["N", "2i", 0.1324, 0.4488, 0.1939], ["N", "2i", 0.2794, 0.691, 0.0766], ["H", "2i", -0.0034, 0.0983, 0.2671], ["H", "2i", 0.0124, 0.3284, 0.3705], ["H", "2i", 0.1016, 0.1108, 0.0218], ["H", "2i", 0.1663, 1.0077, 0.4938], ["H", "2i", 0.2384, 0.4217, 0.4726], ["H", "2i", 0.2458, 0.3334, 0.8912], ["H", "2i", 0.3298, 0.9027, 0.0968], ["H", "2i", 0.3626, 0.5321, 0.7969], ["H", "2i", 0.4141, 0.5131, 0.4011], ["H", "2i", 0.445, 0.9788, 0.8533], ["H", "2i", 0.4721, 0.7827, 0.7021], ["Co", "2i", 0.1661, 0.6413, 0.2723], ["C", "2i", 0.0545, 0.1975, 0.2076], ["C", "2i", 0.0633, 0.3241, 0.2648], ["C", "2i", 0.116, 0.2028, 0.0712], ["C", "2i", 0.1754, 0.2061, 0.6495], ["C", "2i", 0.194, 0.3289, -0.0026], ["C", "2i", 0.2024, 0.4496, 0.0627], ["C", "2i", 0.2825, 0.5888, 0.9956], ["C", "2i", 0.3125, 1.0059, 0.4969], ["C", "2i", 0.3384, 0.826, 0.0256], ["C", "2i", 0.3484, 0.1054, 0.5709], ["C", "2i", 0.3549, 0.6178, 0.8601], ["C", "2i", 0.4039, 0.8661, 0.8912], ["C", "2i", 0.4156, 0.7585, 0.8075], ["C", "2i", 0.4164, 0.7877, 0.3554], ["C", "2i", 0.4611, 0.9004, 0.4267], ["O", "2i", 0.0989, 0.3379, 0.5929], ["O", "2i", 0.0949, 0.1523, 0.7621], ["O", "2i", 0.2455, 0.8111, 0.3417], ["O", "2i", 0.3154, 0.467, 0.3873], ["O", "2i", 0.4511, 0.3246, 0.6828]], "relaxed_in": "r²SCAN+rVV10", "starting_structure": "a measured one from the Crystallography Open Database"}, "values": {"electron_mass_mₑ": 35, "electron_masses_by_direction_mₑ": {"at 7° from b": 15, "at 17° from the normal to the bc plane": "over 50", "at 2° from the normal to the ab plane": "over 50"}, "electron_density_of_states_mass_mₑ": 13, "effective_density_of_conduction_states_at_300_K_per_cm3": 1.2e+21, "conduction_bottom_at": "zone-boundary point k = (0.5, 0, 0)", "distance_to_the_next_conduction_band_of_its_spin_eV": 0.22, "hole_mass_mₑ": "over 50", "hole_masses_by_direction_mₑ": {"at 5° from b": "over 50", "at 14° from the normal to the bc plane": "over 50", "normal to the ab plane": "over 50"}, "hole_density_of_states_mass_mₑ": 22, "effective_density_of_valence_states_at_300_K_per_cm3": 2.6e+21, "valence_top_at": "zone-boundary point k = (0.5, 0.5, 0)", "distance_to_the_next_valence_band_of_its_spin_eV": 0.02}, "ground_state": {"method": "r²SCAN+rVV10", "program": "dft", "energy_above_hull_meV_per_atom": 189, "magnetic_order": "antiferromagnetic"}, "notes_on_the_results": {"notes": ["Electrons, whose edge lies at the zone-boundary point k = (0.5, 0, 0): 14.8 mₑ at 7° from b, 58 at 17° from the normal to the bc plane and 490 at 2° from the normal to the ab plane, with a harmonic mean of 34.6. Their density-of-states mass, with all bands and valleys, is 12.8 mₑ. At the edge's own wavevector, the next band of its spin lies 0.26 eV higher. Among the states within 0.1 eV of the edge, that vertical distance falls to about 0.22 eV.", "The valence band comes within 0.02 eV of its top at the zone-boundary point k = (0.5, 0, 0) too.", "Holes, whose edge lies at the zone-boundary point k = (0.5, 0.5, 0): 160 mₑ at 5° from b, 330 at 14° from the normal to the bc plane and 1800 normal to the ab plane, with a harmonic mean of 310. Their band comes within 0.02 eV of that edge at the zone-boundary point k = (0.5, 0, 0), where the gap counts as direct. Their density-of-states mass, with all bands and valleys, is 22.0 mₑ. At the edge's own wavevector, the next band of its spin lies 0.05 eV lower. Among the states within 0.1 eV of the edge, that vertical distance falls to about 0.02 eV.", "HSE06 puts the conduction bottom at Γ, so the electrons' masses may differ from these.", "HSE06 puts the valence top at zone-boundary point k = (0, 0.5, 0), so the holes' masses may differ from these.", "The gap of these bands, 1.76 eV, is well under HSE06's, 3.45, but HSE06 can overstate the gaps of such compounds, so either may be the nearer."], "on_the_method": {"known_error": "We have no test on magnets or on bands as narrow as its electrons' and holes', whose masses depend strongly on the functional, and whose real carriers often hop as small polarons."}}, "run_times": {"this_property": ["r²SCAN+rVV10 single point with band energies, 5 runs (68 atoms, 60 k-points, spin-polarised): from 89 s (bands at 1 k-point) to 8.1 min (bands at 320 k-points) on 16 vCPUs (AMD EPYC), summing to 22 min.", "BoltzTraP2, band interpolation and Boltzmann transport (68 atoms, 12 bands, 50 irreducible k-points): 5 s on 4 vCPUs (AMD EPYC).", "Together these used 5.9 vCPU-hours."]}}